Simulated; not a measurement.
{"material": "amorphous SiO₂/largely crystalline HfO₂ with an oxide layer of 50% Ta and 50% Y, at 3.6×10¹⁴ cations/cm²", "family": "thinner and thicker dipole layers between amorphous silica and largely crystalline hafnia", "design": {"dopant": "Y", "codopant": "Ta", "share": 50, "cations": 4}, "added_cations_1e14_per_cm2": {"Ta": 1.81, "Y": 1.81}, "method": "Learned potentials made this structure. NEP89 quenched the two films, and PET-MAD relaxed them, and then, with every mass set to 25 u, melted the middle of the stack at 5000 K, held it at 3200 K for 4.5 ps, cooled it to 1400 K in 9 ps and then to 100 K, and relaxed it. r²SCAN at 500 eV (PAW, Γ point, dipole correction) then relaxed it for up to 12 steps, towards 0.12 eV/Å. Atoms tagged 0 stayed where the potentials put them, and those tagged 2 moved as one body. The undoped stacks' and crystalline oxides' values were calculated beforehand in the DFT code, with the same PAW files. A threshold shift is the vacuum step of a blank, which is the same stack with a layer of HfO₂, less this stack's. The blank's layer has as many cations as this one. What HSE06 adds to the blank is taken from a blank with eight. No cell was tested for whether bonds still join the silica to the hafnia.", "check_against_measurements": "At this dose the method failed its check. With La, Al and Y, mean shifts from the blank were 0.165 V off, where predicting no shift gives 0.166, though the three came out in the measured order. From the stack with no layer, which wasn't the check's zero, they were 0.05 V off. The measured values were interpolated or scaled from other doses, and the other elements and quantities are unchecked at this one. Measured with Ta alone, in other stacks: about +0.1 V from a cap of unknown dose (Sato et al., VLSI Symposium 2008). Measured with Y alone, in other stacks: −0.14 V for 0.1 nm of its oxide, and −0.22 V for 0.7 nm (Zheng et al., IEEE Transactions on Electron Devices, 2022).", "limits": "There is no silicon channel, gate metal or fixed charge, and the layer was put at the interface by hand. The potentials have no explicit long-range electrostatics. PET-MAD's energies favour large dipoles more than r²SCAN's do, so it probably exaggerates differences between layers. The slab's free faces can set its gap. The melt's height is fixed by an assumed volume for each oxide, which the added thickness mostly repeats.", "note": "This is one small glass. Its step scatters from glass to glass by 0.6 to 1.2 V, depending on the layer, so only the mean of many is a prediction. A state's shares are as the DFT code divides it among the atoms, and another division would give other shares.", "zero_of_the_shifts": "The blank only adds HfO₂ to HfO₂, which should shift nothing, yet its vacuum step lies 0.21 ± 0.05 V from that of the stack with no layer, for an unknown cause. So the zero of these shifts is unsure by about that much, and those from the blank were mostly more negative than the measured ones. This layer's mean shift is negative from the blank and positive from the stack with no layer, so the calculation doesn't show which way it moves a threshold.", "threshold_shift_of_all_cells_V": {"mean": -0.13, "standard_error": 0.082, "cells": 127, "mean_from_the_stack_with_no_layer": 0.084}, "r2SCAN": {"vacuum_step_hafnia_less_silica_eV": -1.865, "slab_gap_eV": 4.206, "highest_filled_state_shares": {"O": 0.95, "Si": 0.02, "Hf": 0.01, "Y": 0.01, "Ta": 0.01}, "lowest_empty_state_shares": {"O": 0.48, "Si": 0.0, "Hf": 0.47, "Y": 0.04, "Ta": 0.0}, "threshold_shift_V": 0.047, "largest_force_left_eV_per_angstrom": 0.068, "dopants": {"Ta": {"effective_coordination_number": 5.12, "oxygen_bond_angstrom": 1.946, "share_of_its_oxygens_on_Si": 0.45, "share_of_its_oxygens_on_Hf": 0.55}, "Y": {"effective_coordination_number": 4.15, "oxygen_bond_angstrom": 2.223, "share_of_its_oxygens_on_Si": 0.33, "share_of_its_oxygens_on_Hf": 0.78}}, "Si_O_Si_bridges": 41, "oxygens_on_one_Si": 14, "O_O_bonds": 0}, "structure_from_the_learned_potentials": {"cell_angstrom": [10.5, 10.5, 28.0], "elements": "O O O Si O O Si Si O O O O O O Si O O Si Si O O O Si O O Si Si Si Si O O O Si Si O O O O O O O O O Si O Si O O O O O O Si Si Si O Si O Si O Si O O Si O Si Si O O O O O O O Hf Hf O O O Hf O O O Hf O Hf Hf O O O O Hf O Hf O O Hf O Hf O Hf O O Hf O Hf O O O O O O Hf O O O O Hf Hf Hf O O O O O Hf O Hf O O O Hf Hf Hf O O Hf O Hf O O O O O O O O O Y Ta Y O O O O Ta", "tags": "010101000100110001111001111100000010100001110011001100111000000011110011212111122111122221111111211112222122122221112211222111121211211221221121111111111111", "positions_angstrom": [[1.491, 1.993, 8.748], [0.507, 3.935, 14.755], [9.067, 2.102, 5.243], [3.584, 8.663, 14.07], [9.126, 8.83, 7.4], [1.117, 5.84, 11.713], [10.117, 4.784, 8.124], [3.852, 3.66, 6.412], [1.049, 8.034, 7.467], [4.932, 8.481, 10.145], [8.272, 7.332, 5.4], [5.706, 0.946, 7.97], [7.341, 1.773, 10.029], [0.52, 10.085, 8.846], [5.2, 6.271, 7.026], [8.322, 10.027, 5.205], [3.523, 3.583, 7.972], [1.031, 0.801, 9.736], [9.6, 3.563, 13.956], [10.252, 6.739, 14.163], [7.388, 8.229, 11.18], [2.605, 4.09, 5.499], [10.39, 8.672, 8.403], [2.223, 0.318, 10.76], [9.098, 6.432, 11.647], [6.688, 1.402, 11.512], [6.309, 9.22, 10.495], [10.1, 5.216, 11.321], [1.323, 4.971, 5.874], [8.034, 4.657, 5.596], [4.728, 7.453, 6.02], [4.507, 6.543, 8.474], [7.152, 0.854, 8.721], [3.943, 8.838, 6.316], [2.59, 7.26, 9.984], [4.949, 4.838, 6.322], [9.942, 4.786, 9.748], [9.481, 3.463, 7.42], [6.614, 1.457, 5.524], [8.233, 0.871, 7.502], [0.058, 4.29, 5.134], [7.15, 9.808, 9.243], [3.417, 1.761, 12.948], [3.857, 7.855, 9.133], [1.112, 4.947, 7.502], [1.286, 8.006, 5.854], [10.31, 1.324, 10.673], [3.516, 2.766, 10.53], [4.82, 10.1, 5.889], [6.773, 6.34, 7.287], [5.812, 2.632, 11.96], [9.812, 7.952, 9.73], [9.26, 3.594, 5.803], [5.319, 1.043, 6.379], [2.643, 3.165, 9.248], [3.804, 5.336, 11.406], [2.665, 0.442, 12.314], [9.29, 6.03, 7.485], [9.034, 8.709, 5.776], [0.013, 8.662, 5.126], [8.076, 6.075, 6.403], [2.578, 8.879, 5.466], [1.52, 6.485, 5.377], [8.101, 0.973, 5.879], [3.391, 9.584, 12.738], [2.438, 5.785, 10.68], [8.996, 7.973, 11.156], [9.663, 9.163, 12.057], [3.565, 8.89, 7.895], [4.25, 2.17, 5.983], [1.265, 0.715, 13.19], [5.854, 0.008, 11.378], [6.916, 5.465, 22.167], [1.322, 6.426, 16.14], [4.204, 5.702, 22.267], [4.338, 6.413, 17.966], [9.857, 3.972, 12.357], [3.463, 0.624, 17.838], [1.972, 4.57, 9.739], [4.32, 1.8, 22.307], [8.228, 0.351, 22.309], [9.668, 1.888, 14.111], [7.492, 4.028, 18.961], [8.061, 6.071, 18.35], [1.433, 1.409, 16.192], [6.985, 7.393, 21.481], [1.422, 3.658, 20.698], [5.282, 7.415, 22.7], [0.002, 3.582, 22.286], [6.908, 2.289, 16.145], [8.566, 0.63, 17.331], [3.428, 2.743, 17.515], [5.233, 6.372, 16.138], [1.834, 10.12, 16.826], [8.298, 1.412, 19.896], [0.054, 9.139, 16.562], [9.578, 9.173, 22.102], [2.173, 6.558, 19.126], [1.274, 5.339, 17.874], [7.728, 6.448, 16.137], [9.463, 9.749, 18.446], [8.044, 8.151, 22.874], [8.331, 6.275, 20.336], [9.194, 5.202, 21.861], [5.711, 2.049, 20.874], [4.66, 9.684, 18.532], [2.734, 2.209, 21.225], [4.914, 5.489, 20.452], [0.137, 5.239, 20.204], [2.35, 5.115, 21.704], [2.999, 0.091, 22.466], [8.503, 9.106, 20.392], [6.406, 3.971, 20.719], [9.813, 5.558, 17.376], [3.415, 9.69, 20.158], [3.614, 8.216, 17.727], [10.277, 6.862, 22.347], [4.193, 9.029, 21.936], [1.512, 5.875, 14.173], [1.994, 2.389, 14.482], [4.651, 3.75, 22.782], [5.512, 0.11, 22.427], [8.039, 3.389, 21.765], [8.25, 4.14, 14.507], [3.609, 2.758, 15.58], [9.739, 7.287, 15.981], [8.891, 7.912, 18.017], [9.405, 1.894, 21.644], [6.006, 9.165, 16.978], [0.226, 0.445, 22.254], [6.205, 6.71, 18.589], [7.122, 2.091, 18.135], [6.848, 0.209, 20.801], [9.832, 0.592, 12.371], [1.798, 3.495, 18.667], [2.897, 7.443, 22.162], [1.707, 0.313, 20.733], [5.23, 2.982, 18.218], [1.314, 6.92, 20.955], [5.819, 8.864, 20.534], [0.396, 1.914, 20.264], [5.214, 4.467, 13.588], [0.856, 8.889, 21.07], [6.2, 0.452, 18.847], [2.908, 9.472, 15.302], [2.544, 4.103, 13.4], [0.893, 10.222, 18.786], [2.87, 7.242, 13.82], [8.053, 0.698, 15.228], [6.414, 7.962, 15.691], [6.313, 4.396, 15.334], [7.852, 1.007, 12.606], [3.258, 4.866, 17.273], [5.208, 8.467, 14.304], [8.053, 8.854, 15.15], [4.162, 3.646, 12.293]]}, "structure_after_r2SCAN": {"cell_angstrom": [10.5, 10.5, 28.0], "elements": "O O O Si O O Si Si O O O O O O Si O O Si Si O O O Si O O Si Si Si Si O O O Si Si O O O O O O O O O Si O Si O O O O O O Si Si Si O Si O Si O Si O O Si O Si Si O O O O O O O Hf Hf O O O Hf O O O Hf O Hf Hf O O O O Hf O Hf O O Hf O Hf O Hf O O Hf O Hf O O O O O O Hf O O O O Hf Hf Hf O O O O O Hf O Hf O O O Hf Hf Hf O O Hf O Hf O O O O O O O O O Y Ta Y O O O O Ta", "tags": "010101000100110001111001111100000010100001110011001100111000000011110011212111122111122221111111211112222122122221112211222111121211211221221121111111111111", "positions_angstrom": [[1.491, 1.993, 8.748], [0.486, 3.885, 14.779], [9.067, 2.102, 5.243], [3.547, 8.578, 13.907], [9.126, 8.83, 7.4], [1.1, 5.838, 11.683], [10.117, 4.784, 8.124], [3.852, 3.66, 6.412], [1.049, 8.034, 7.467], [4.921, 8.479, 10.133], [8.272, 7.332, 5.4], [5.706, 0.946, 7.97], [7.338, 1.762, 10.038], [0.486, 10.098, 8.823], [5.2, 6.271, 7.026], [8.322, 10.027, 5.205], [3.523, 3.583, 7.972], [1.012, 0.801, 9.708], [9.61, 3.513, 13.929], [10.194, 6.646, 14.062], [7.373, 8.174, 11.127], [2.605, 4.09, 5.499], [10.39, 8.672, 8.403], [2.221, 0.305, 10.686], [9.064, 6.385, 11.612], [6.68, 1.379, 11.512], [6.308, 9.197, 10.475], [10.091, 5.192, 11.302], [1.323, 4.971, 5.874], [8.034, 4.657, 5.596], [4.728, 7.453, 6.02], [4.507, 6.543, 8.474], [7.152, 0.854, 8.721], [3.943, 8.838, 6.316], [2.58, 7.247, 9.97], [4.949, 4.838, 6.322], [9.936, 4.754, 9.742], [9.481, 3.463, 7.42], [6.614, 1.457, 5.524], [8.233, 0.871, 7.502], [0.058, 4.29, 5.134], [7.152, 9.807, 9.236], [3.391, 1.666, 12.911], [3.847, 7.851, 9.127], [1.112, 4.947, 7.502], [1.286, 8.006, 5.854], [10.296, 1.308, 10.665], [3.524, 2.738, 10.5], [4.82, 10.1, 5.889], [6.773, 6.34, 7.287], [5.782, 2.584, 11.977], [9.83, 7.92, 9.718], [9.26, 3.594, 5.803], [5.319, 1.043, 6.379], [2.637, 3.154, 9.233], [3.784, 5.308, 11.391], [2.651, 0.363, 12.241], [9.29, 6.03, 7.485], [9.034, 8.709, 5.776], [0.013, 8.662, 5.126], [8.076, 6.075, 6.403], [2.578, 8.879, 5.466], [1.52, 6.485, 5.377], [8.101, 0.973, 5.879], [3.359, 9.47, 12.559], [2.431, 5.773, 10.66], [8.981, 7.924, 11.121], [9.634, 9.113, 12.031], [3.565, 8.89, 7.895], [4.25, 2.17, 5.983], [1.249, 0.584, 13.12], [5.872, -0.027, 11.385], [6.843, 5.444, 22.017], [1.259, 6.387, 16.035], [4.131, 5.681, 22.117], [4.16, 6.456, 17.72], [9.893, 3.953, 12.35], [3.443, 0.576, 17.743], [1.961, 4.55, 9.734], [4.248, 1.778, 22.156], [8.155, 0.33, 22.159], [9.728, 1.841, 14.06], [7.372, 4.04, 18.78], [7.898, 6.091, 18.198], [1.46, 1.276, 16.117], [6.912, 7.372, 21.33], [1.349, 3.637, 20.548], [5.209, 7.394, 22.55], [-0.071, 3.561, 22.136], [6.829, 2.248, 16.012], [8.511, 0.603, 17.186], [3.34, 2.676, 17.39], [5.095, 6.4, 15.947], [1.878, 9.953, 16.746], [8.2, 1.434, 19.755], [0.031, 9.04, 16.488], [9.505, 9.152, 21.952], [2.072, 6.558, 18.945], [1.162, 5.288, 17.746], [7.605, 6.377, 15.985], [9.421, 9.71, 18.257], [7.971, 8.13, 22.723], [8.258, 6.254, 20.186], [9.121, 5.181, 21.71], [5.638, 2.028, 20.723], [4.632, 9.628, 18.418], [2.662, 2.188, 21.074], [4.841, 5.468, 20.302], [0.067, 5.216, 20.052], [2.277, 5.094, 21.554], [2.926, 0.07, 22.316], [8.43, 9.085, 20.241], [6.333, 3.95, 20.568], [9.702, 5.601, 17.286], [3.344, 9.645, 20.014], [3.408, 8.302, 17.53], [10.204, 6.841, 22.196], [4.12, 9.008, 21.786], [1.465, 5.801, 14.078], [1.924, 2.271, 14.417], [4.578, 3.728, 22.631], [5.439, 0.089, 22.276], [7.966, 3.368, 21.615], [8.232, 4.044, 14.446], [3.544, 2.724, 15.468], [9.659, 7.239, 15.857], [8.679, 7.932, 17.83], [9.332, 1.873, 21.493], [5.86, 9.157, 16.762], [0.153, 0.424, 22.104], [6.023, 6.757, 18.398], [7.047, 2.067, 17.999], [6.775, 0.188, 20.65], [9.832, 0.532, 12.337], [1.715, 3.457, 18.526], [2.824, 7.422, 22.012], [1.634, 0.292, 20.583], [5.145, 2.905, 18.083], [1.241, 6.899, 20.805], [5.746, 8.842, 20.383], [0.313, 1.89, 20.112], [5.139, 4.454, 13.549], [0.783, 8.868, 20.919], [6.147, 0.41, 18.69], [2.861, 9.415, 15.106], [2.443, 3.992, 13.286], [0.845, 10.177, 18.657], [2.84, 7.146, 13.714], [7.967, 0.684, 15.092], [6.344, 7.933, 15.52], [6.286, 4.375, 15.242], [7.853, 0.999, 12.608], [3.174, 4.832, 17.148], [5.182, 8.42, 14.102], [8.015, 8.809, 15.037], [4.108, 3.595, 12.26]]}, "run_times": ["melt and quench of 2 cells with the learned potential PET-MAD, 64 runs (156 atoms): 2,221 to 5,518 s each on 4 vCPUs (AMD EPYC, Intel Xeon).", "r²SCAN relaxation, 127 runs (156 atoms): 96 to 543 s each on 16 vCPUs (AMD EPYC, Intel Xeon).", "HSE06 single point, 4 runs (156 atoms): 345 to 803 s each on 16 vCPUs (AMD EPYC, Intel Xeon)."]}